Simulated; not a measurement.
{"formula": "AgInNpS4", "space_group": "Imma", "property": "refractive index and optical absorption", "method": {"name": "r²SCAN by independent particles, moved to HSE06's gap, without excitons, local fields, phonons or spin–orbit coupling", "program": "dft", "known_error": "We have no test on magnets, and in our tests on 54 other crystals with direct gaps over 1.2 eV, it missed the refractive index measured below the gap by 3% on average."}, "notes": ["Spin–orbit coupling, which is left out, splits a partly filled f shell, and may change the gap and this spectrum markedly.", "The onsets share the error of HSE06's gap. We have no test on such magnets, and in our tests on four magnetic dioxides of actinides HSE06 missed the measured gap by 0.3 eV on average.", "The remaining notes are on the crystal's structure and ground state.", "A partly filled 5f shell has several states in r²SCAN, and a calculation can end in one that is up to 0.1 eV per atom above the lowest, with another gap and another ranking of the magnetic orders.", "The ground state's moments on neptunium are the spins alone, without the orbital moments that spin–orbit coupling brings. The real moments on neptunium, and their order, may be quite different, or they may vanish.", "r²SCAN puts the filled 5f levels of neptunium too high and the empty ones too low, so the real gap may be much wider than r²SCAN's.", "r²SCAN can choose the wrong magnetic order, or give one to a crystal that really has none."], "caution": "Some of these results are doubtful; see the notes after them.", "structure": {"cell": {"a": 7.65, "b": 8.055, "c": 11.017}, "sites": [["Ag", "4e", 0, 0.25, 0.6397], ["In", "4c", 0.25, 0.25, 0.25], ["Np", "4a", 0, 0, 0], ["S", "8h", 0, 0.0269, 0.2469], ["S", "8i", 0.2357, 0.25, 0.0039]], "relaxed_in": "r²SCAN", "starting_structure": "a calculated one from the Alexandria database"}, "values": {"refractive_index_at_long_wavelengths": 2.54, "electronic_permittivity": 6.44, "refractive_index_at_589_nm": 2.78, "refractive_index_at_589_nm_by_polarisation": {"along a": 2.7, "along b": 2.88, "along c": 2.76}, "birefringence_at_long_wavelengths": 0.117, "birefringence_at_589_nm": 0.187, "abbe_number": null, "onset_of_direct_absorption_at_1_per_μm_eV": 2.26, "onset_above_band_gap_eV": 0.28, "onset_of_direct_absorption_at_10_per_μm_eV": 3.03, "direct_absorption_at_589_nm_per_μm": 0, "efficiency_of_an_ideal_solar_cell_0.5_μm_thick_by_direct_absorption_percent": 14.1}, "ground_state": {"method": "r²SCAN", "program": "dft", "energy_above_hull_meV_per_atom": 37, "magnetic_order": "antiferromagnetic"}, "notes_on_the_results": {"notes": ["Every transition is moved up by 1.15 eV, which makes the least direct gap 2.16 eV, as in HSE06. The band gap in HSE06 is 1.98 eV, and without phonons nothing is absorbed between the two.", "The transition across r²SCAN's least direct gap is forbidden or nearly so: its Kane energy 2|p|²/m is under 0.01 eV. The first transition at that point whose mean Kane energy is 1 eV or more lies 2.59 eV higher.", "Some polarisation reaches 1 per μm at 2.25 eV, and at 2.50 eV all of them do, a spread of 0.26 eV. By axis, it is first reached at 2.46 eV along a, 2.32 eV along b and 2.25 eV along c.", "Up to 9 eV, the mean ε₂, smoothed by 0.1 eV, has a peak of 7.1 at 5.5 eV.", "The mean index rises by 0.2475 from 656 to 486 nm, for an Abbe number of 7.2, which doesn't count, since the crystal absorbs at or near those wavelengths.", "Sunlight (AM1.5G) offers 15.0 mA/cm² above the band gap of 1.98 eV, of which a film 500 nm thick on a mirror, with no reflection at its front, absorbs 9.2 by direct transitions. With only the radiative loss of a perfect absorber with that gap, a film's efficiency would be 14.1%. That is as uncertain as the absorption near the edge.", "The shift exceeds the gap that it corrects, so the strength of the absorption near the edge is uncertain. Where that absorption is strong, the index is uncertain too, even at long wavelengths. In a magnet one shift for all transitions is crude, and those within an ion's own shell, which colour many such crystals, are missing. With Np, spin–orbit coupling could lower the edge by anything from almost nothing to about 1.2 eV, and no value from this spectrum is corrected for that. If p, d or f levels of Np form a band edge, spin–orbit coupling mixes them, which can brighten a weak or forbidden transition, though not one that parity forbids, and can shrink the spread between polarisations. r²SCAN misplaces the f levels of Np, so the transitions from or to them are unreliable.", "The order of its spins splits polarisations that the given structure makes alike, so the spread of the onsets is unsure, and the birefringence may owe something to that order."]}, "run_times": {"this_property": ["HSE06 single point with band energies, 2 runs (28 atoms, 15 k-points, bands at 6 k-points, spin-polarised): 9.5 to 16 min each on 32 vCPUs.", "PBEsol+U single point, 2 runs (28 atoms, 4 k-points, spin-polarised): 30 s to 5.1 min each on 4 vCPUs (Intel Xeon).", "PBEsol+U search for the lowest filling of the orbitals (28 atoms, 4 k-points, spin-polarised, light settings): 6.4 min on 4 vCPUs (Intel Xeon).", "r²SCAN single point with independent-particle optics, 2 runs (28 atoms, 64 k-points, spin-polarised): 12 min (1 k-point for the optics, 89 empty bands) and 74 min (172 empty bands, k·p interpolation between the k-points) on 16 vCPUs (Intel Xeon).", "Together these used 37 vCPU-hours."]}}